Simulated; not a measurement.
{"formula": "CdIn4As4S", "space_group": "R3m", "property": "point defect", "of": {"defect": "Co on In's site", "site": ["In", "3a", 0, 0, 0.1996]}, "method": {"name": "r²SCAN+rVV10 supercell at one k-point, searched from several starting structures in PBEsol, corrected for its size, and set against HSE06's band edges", "program": "VASP 6.6.1, with our DFT code for the band edges and the permittivity, and pydefect 0.10.1 for the correction", "known_error": "Twenty-nine levels of Ti to Cu, nearly all in tetrahedral semiconductors, were 0.2 eV from measured ones on average, but both in gaps of over 3.5 eV were 0.8 too high; formation energies were 0.5 eV off for Schottky and Frenkel pairs, nearly all in halides, and a like calculation of neutral oxygen vacancies was 0.8 eV off."}, "notes": ["Where Co has a partly filled d or f shell, its levels are less sure, since r²SCAN misplaces such a shell.", "An electron that might trap itself beside it wasn't sought. Only the nearest neighbours are listed, so longer bonds may be left out."], "caution": "Some of these results are doubtful; see the notes after them.", "structure": {"cell": {"a": 4.275, "c": 52.262}, "sites": [["Cd", "3a", 0, 0, 0], ["In", "3a", 0, 0, 0.1996], ["In", "3a", 0, 0, 0.3983], ["In", "3a", 0, 0, 0.6003], ["In", "3a", 0, 0, 0.7988], ["As", "3a", 0, 0, 0.1489], ["As", "3a", 0, 0, 0.5496], ["As", "3a", 0, 0, 0.7481], ["As", "3a", 0, 0, 0.9504], ["S", "3a", 0, 0, 0.3504]], "relaxed_in": "r²SCAN+rVV10", "starting_structure": "a calculated one from the Materials Project"}, "values": {"host_band_gap_eV": 0.47, "stable_charges": [0, -1], "transition_levels": [{"charges": "0/-1", "above_valence_band_eV": 0.14, "below_conduction_band_eV": 0.33}], "formation_energy_with_fermi_level_at_valence_band_top_eV": {"0": 1.52, "-1": 1.66, "-2": 3.03}, "formation_energy_with_fermi_level_in_mid_gap_eV": 1.43, "growth_for_these_energies": {"favours_the_defect": "most", "chemical_potentials_from_elements_at_0_K_eV": {"Co": 0.0, "In": -0.26}, "in_equilibrium_with": ["the phases into which the crystal would decompose, in its place", "elemental Co", "solid InAs from the Materials Project", "solid CoAs₂ from the Materials Project"]}, "unpaired_electrons": {"0": 2, "-1": 3}}, "ground_state": {"method": "r²SCAN+rVV10", "program": "our DFT code", "energy_above_hull_meV_per_atom": 13, "magnetic_order": "none"}, "notes_on_the_results": {"notes": ["Charges from +2 to −4 were calculated, in a supercell of 70 atoms whose images lie 11.3 Å apart. There, at one mean-value k-point, away from Γ, VASP relaxed 38 defect structures with PBEsol, and then, with r²SCAN+rVV10, the best at each charge that the defect held. A relaxation stops, often at its first step in the second functional, once it is predicted to gain under 4 meV more in the first or 8 meV in the second, and that gain is counted. One that runs out of steps may have up to 50 meV left. The size correction (after Kumagai and Oba) uses a static permittivity of 12.6 to 12.9 by axis, from our DFT code's perturbation theory with r²SCAN. That functional gives this crystal a direct gap of only 0.19 eV, so the permittivity is a rough one, from a coarse k-mesh that avoids the points of high symmetry. Of three sites it is on the one that is lowest at a charge of 0, by 0.02 and 0.10 eV in PBEsol. Its other charges were started only there, and on another site its levels may differ. Of the four sites that In has, only three were calculated.", "Aligned by the mean electrostatic potential, HSE06's valence-band top lies 0.14 eV below r²SCAN+rVV10's, and its conduction-band bottom 0.17 eV above r²SCAN+rVV10's, whose gap is 0.16 eV with the supercell's settings. Unless it is said below, a deep level stays put while those edges move, so its depth changes by that edge's shift.", "At a charge of 0 the hole has a wide orbital made of the band's own states, so that hole's energy is counted from the valence-band top, and moves with it from r²SCAN to HSE06.", "At a charge of 0, with two unpaired electrons and 85% of the atoms' spin on one Co, it has 4 As at 2.38 Å, where In had 4 As at 2.62 to 2.65 Å. At a charge of −1, with three unpaired electrons and 86% of the atoms' spin on one Co, it has 4 As at 2.40 Å, where In had 4 As at 2.62 to 2.65 Å.", "These energies put the crystal 13 meV per atom above its competing phases of other formulas, which is within the functional's error, so it is taken as level with them, which narrows the chemical potentials' range or fixes them.", "With the Fermi level at the valence-band top, the formation energy is 2.17 eV at a charge of +2, 1.94 eV at +1, 5.06 eV at −3 and 7.26 eV at −4. By these runs those charges are never stable, and in a larger cell the defect may not keep them.", "The remaining notes are on the crystal's structure and ground state.", "In r²SCAN+rVV10, a gap as narrow as this crystal's is often half the real one, or less."]}, "run_times": {"this_property": ["Our DFT code, r²SCAN single point, 2 runs (10 atoms): 8 s (49 k-points) and 16 s (169 k-points) on 4 vCPUs (AMD EPYC).", "Our DFT code, r²SCAN single point with band energies, 4 runs (10 atoms, 100 k-points): from 12 s (bands at 8 k-points) to 32 s (bands at 55 k-points) on 4 vCPUs, summing to 70 s.", "Our DFT code, HSE06 single point (10 atoms, 64 k-points): 59 s on 16 vCPUs (AMD EPYC).", "Our DFT code, HSE06 single point with band energies (10 atoms, 64 k-points, bands at 3 k-points): 1.8 min on 16 vCPUs (AMD EPYC).", "Our DFT code, r²SCAN DFPT permittivity and Born charges with their ground state (10 atoms, 25 k-points): 3.0 min on 4 vCPUs (AMD EPYC 9R45).", "Our DFT code, r²SCAN DFPT Γ-point phonons with their ground state (10 atoms, 25 k-points): 42 min on 4 vCPUs (Intel Xeon 6975P-C).", "pydefect, finite-size charge corrections, 37 runs: 2 to 4 s each on 4 vCPUs (AMD EPYC), summing to 1.7 min.", "Its runs, timed or not, include those on the perfect crystal, and any on an element, but not those behind its hull of competing phases."]}}